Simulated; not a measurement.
{"formula": "NaLiFe2P2", "space_group": "P4mm", "property": "band gap", "method": {"name": "HSE06, without phonons or spin–orbit coupling", "program": "dft", "known_error": "In our tests on 44 magnetic insulators of 3d metals, HSE06 missed the measured gap, mostly an edge of absorption, by 0.7 eV on average, and was usually too wide."}, "notes": ["Whether the gap is direct is judged in the zone of the magnetic cell, which is twice as large as the crystal's primitive cell and folds its bands.", "HSE06 can open a false gap in a magnetic chalcogenide, pnictide or intermetallic compound of V, Cr, Fe, Co or Ni that is really a metal, or make a real gap far too wide: in one of our tests three times the measured one.", "The remaining notes are on the crystal's structure and ground state.", "r²SCAN puts the magnetic metals Cr, Fe and Co too low in energy beside many of their compounds, so one that has been made can seem unstable, most of all where that element is among its competing phases.", "In square sheets of Fe in tetrahedra, r²SCAN gives moments that are too large, and often a gap. Real crystals with such sheets are mostly metals, with smaller moments or, as in FeSe and LiFeAs, no magnetic order.", "r²SCAN can give a metal moments that are too large, or that the real one lacks, and can choose the wrong order."], "caution": "The crystal's structure or ground state is in some doubt; see the notes after the results.", "structure": {"cell": {"a": 3.826, "c": 6.508}, "sites": [["Na", "1a", 0, 0, 0], ["Li", "1b", 0.5, 0.5, 0.3141], ["Fe", "2c", 0.5, 0, 0.6311], ["P", "1a", 0, 0, 0.4305], ["P", "1b", 0.5, 0.5, 0.8326]], "relaxed_in": "r²SCAN", "starting_structure": "a calculated one from the Open Quantum Materials Database"}, "values": {"band_gap_eV": 0.66, "gap_type": "indirect", "least_direct_gap_eV": 1.1}, "ground_state": {"method": "r²SCAN", "program": "dft", "energy_above_hull_meV_per_atom": 19, "band_gap_eV": 0.0, "magnetic_order": "antiferromagnetic"}, "notes_on_the_results": {"notes": ["The structure was relaxed as a metal's, since r²SCAN leaves it no gap.", "The remaining notes are on the crystal's structure and ground state.", "In its magnetic order, a distortion strains the crystal by up to 1.4%, which is averaged out in the structure that is given."]}, "run_times": {"this_property": ["HSE06 single point with band energies (12 atoms, 75 k-points, bands at 7 k-points, spin-polarised): 76 s on 16 vCPUs (Intel Xeon).", "HSE06 single point (12 atoms, 75 k-points, spin-polarised): 31 s on 16 vCPUs (Intel Xeon).", "Together these used 29 vCPU-minutes."]}}